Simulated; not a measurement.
{"formula": "Ca4GaBi", "space_group": "C2/c", "property": "magnetic ground state among collinear orders", "method": {"name": "r²SCAN", "program": "dft", "known_error": "On metals with no moment on V to Ni or in an f shell in our tests, it told rightly whether a magnet has a net moment or is an antiferromagnet in 4 of 7, gave moments to 7 of 18 that have no magnetic order, and made weak magnets' moments several times too large. Its competing phases and elements may have used any of our builds. Put on one zero, their energies agreed within 0.13 meV per atom in nine of ten, but about one magnetic run in fifty ended in another state."}, "notes": ["The moments are spins alone, and a site's is that within a sphere whose radius is about 0.4 of its atom's shortest bond.", "A label such as Ca1 counts that element's sites, in the structure's order.", "The values with spin–orbit coupling rest on a further run, with no atom moved and the spins started along c. All the others leave it out.", "The polarisation is averaged over about 0.1 eV."], "caution": "Some of these results are doubtful; see the notes after them.", "values": {"magnetic_order": "ferromagnetic", "kind_of_order_is_decided_in_this_method": false, "net_moment_μB_per_formula_unit": 1.0, "magnetisation_T": 0.059, "site_moments_μB": {"Ca1": 0.06, "Ca2": 0.05, "Ga": 0.03, "Bi": 0.03}, "spin_polarisation_at_fermi_level_percent": 1, "with_spin_orbit": {"net_spin_moment_μB_per_formula_unit": 1.0}, "without_it_on_the_same_k_points": {"net_spin_moment_μB_per_formula_unit": 1.01}, "list_of_orders": [{"order": "parallel spins", "energy_meV_per_magnetic_atom": 0}, {"order": "no moments", "energy_meV_per_magnetic_atom": 13.9}]}, "structure": {"cell": {"a": 9.75, "b": 14.113, "c": 6.686, "beta": 120.11}, "sites": [["Ca", "8f", 0.117, 0.1728, 0.0881], ["Ca", "8f", 0.2103, 0.4373, 0.2915], ["Ga", "4e", 0, 0.0008, 0.25], ["Bi", "4e", 0, 0.6349, 0.25]], "relaxed_in": "r²SCAN", "starting_structure": "a calculated one from the Alexandria database"}, "ground_state": {"method": "r²SCAN", "program": "dft", "energy_above_hull_meV_per_atom": 56}, "notes_on_the_results": {"notes": ["By their coarse meshes of k-points, the list's energies can be several meV off.", "The magnetic order is undecided, since a rougher run with opposed spins, which are slight within the atomic spheres, ended near or below parallel spins and wasn't followed up. The values are for the lowest of the other states. DFT often gives a metal weak moments that the real one lacks, so this one's may not be real.", "No state is clearly lower than this one, of those found from seven collinear starts. The list's distances and energies, per Ca or Ga or Bi atom, are from rougher runs with fewer k-points, on the structure relaxed from parallel spins. With the two compared states relaxed and with the full k-points, the best other state lies 14.3 meV per Ca or Ga or Bi atom higher. Most of the moment lies outside the spheres of the atoms that count as magnetic, so these energies aren't couplings between those atoms' spins. One rougher run, whose opposed spins are slight within the atomic spheres, ended 0.1 meV per Ca or Ga or Bi atom below parallel spins, and isn't counted among the other states. So parallel spins may lead by less or not at all."]}}